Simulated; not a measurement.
{"formula": "Tl4CaCdO8", "space_group": "R3m", "property": "orbital make-up of the electronic states", "method": {"name": "r²SCAN, with Löwdin's projections of the states", "program": "our DFT code", "known_error": "In our tests on 61 crystals, our DFT code and VASP agreed within 0.05 eV on a centre and 1 point on a share nine times in ten, but another choice of orbitals often changes a share by 10 to 60% of itself, and typically moves a centre by 0.1 eV, or by 0.3 for an early metal's d and 0.7 for a metal's p."}, "notes": ["Our DFT code projects the states on free atoms' orbitals, made orthogonal by Löwdin's method, and our own script averages over energy, so counts and shares are approximate.", "A shell's centre is the mean energy of the middle 80% of its filled states, over all its element's atoms, and its marks are the means around their 10% and 90% points. Its count includes its share of the bonds, so a formally empty shell has one too.", "What a shell has below the lowest energy that is counted, as in the 2s bands of N, O and F, is left out, so its count can be short.", "In our tests against measurement (in arXiv:1505.05245 and arXiv:2007.11150), r²SCAN put the d states of Zn and Cd 1.6 to 3.2 eV too high.", "Energies are from the Fermi level, and states are counted down to −12 eV, or −17 for Tl 6s and Cd 4d. A shell may have gaps between its marks, so its centre is a mean and needn't be a level. Weight in a distant band can pull a mark far out, and the centre too.", "Densities of states are of both spins, and are converged to about 5%, except beside narrow peaks and in dips. Those at the Fermi level are averaged over about 0.1 eV, so beside a steep edge they take in its tail.", "The rest of the states lies in shells that aren't named, such as most elements' outer s, or in no orbital, as between the atoms. Most metals' empty p shells aren't projected on, so their neighbours' counts and shares take in part of that weight.", "The empty d shell of Ca is projected on for the shares, and not for the counts.", "The d shell of Ca is wide enough to take in part of the neighbours' states, so its weight at the Fermi level can be too high.", "These states are calculated without spin–orbit coupling, which would split Tl 6p."], "caution": "The crystal's structure or ground state is in some doubt; see the notes after the results.", "structure": {"cell": {"a": 6.755, "c": 16.36}, "sites": [["Tl", "3a", 0, 0, 0], ["Tl", "9b", 0.1638, 0.8362, 0.4544], ["Ca", "3a", 0, 0, 0.2421], ["Cd", "3a", 0, 0, 0.618], ["O", "3a", 0, 0, 0.379], ["O", "3a", 0, 0, 0.8643], ["O", "9b", 0.155, 0.845, 0.7078], ["O", "9b", 0.18, 0.82, 0.1969]], "relaxed_in": "r²SCAN", "starting_structure": "a calculated one from the Alexandria database"}, "values": {"filled_shells": {"Tl 6s": {"electrons_per_atom": 0.8, "centre_eV": -5.0, "lower_mark_eV": -6.5, "upper_mark_eV": -4.0}, "Tl 6p": {"electrons_per_atom": 0.7, "centre_eV": -2.66, "lower_mark_eV": -5.6, "upper_mark_eV": -1.2}, "Cd 4d": {"electrons_per_atom": 9.9, "centre_eV": -6.07, "lower_mark_eV": -6.3, "upper_mark_eV": -4.2}, "O 2p": {"electrons_per_atom": 5.0, "centre_eV": -1.87, "lower_mark_eV": -5.2, "upper_mark_eV": -0.3}}, "states_at_the_fermi_level_per_eV_per_atom": null, "mean_states_per_eV_per_atom_in_ranges_from_the_fermi_level": {"−1.5 to 0 eV": 0.93, "−0.3 to 0 eV": 0.93, "0 to 0.3 eV": 0.008, "0 to 1.5 eV": 0.021}, "shares_at_the_fermi_level_percent": {"O 2p": 88, "Cd 4d": 7, "Ca 3d": 1, "the rest": 4}, "states_at_the_fermi_level_per_eV_per_atom_of_its_element": null}, "ground_state": {"method": "r²SCAN", "program": "our DFT code", "energy_above_hull_meV_per_atom": 33, "magnetic_order": "none"}, "notes_on_the_results": {"notes": ["No value is given for the states at the Fermi level, since the states vary too steeply with energy there for an average to describe them.", "Within 1.5 eV of the Fermi level the density of states, per eV and atom and averaged over about 0.1 eV, is highest (1.47) at −0.75 eV. It stays above half of that from −0.93 to −0.08 eV. Within 1.5 eV of the Fermi level it is lowest (0.009) at +0.25 eV.", "The remaining notes are on the crystal's structure and ground state.", "The ground state's bands, in r²SCAN, touch or overlap only slightly, and that functional can close a real gap."]}, "run_times": {"this_property": ["Our DFT code, r²SCAN single point with density of states, 2 runs (14 atoms, 7×7×7 k-mesh, 12×12×12 k-mesh for the density of states): 69 to 70 s each on 16 vCPUs (Intel Xeon).", "Of these, the runs added for the analysis of the shells (methods run: r²SCAN) used 19 vCPU-minutes.", "Of these, the runs added for the analysis of the Fermi level (methods run: r²SCAN) used 18 vCPU-minutes.", "A calculation may also rest on runs that weren't added for it."]}}